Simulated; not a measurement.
{"material": "amorphous Sc₀.₈Al₀.₂O₁.₅ on GaN", "family": "amorphous insulators on GaN and silicon carbide", "design": {"channel": "GaN", "host": "Sc", "guest": "Al", "share": 0.2, "nitrogen": 0}, "what": "one periodic stack of amorphous Sc₀.₈Al₀.₂O₁.₅ and GaN(0001), with two interfaces", "formula": "Al9Ga120Sc37H18N120O78", "method": "Quenched from the melt with the learned potential PET-MAD, and partly relaxed in r²SCAN with the channel's inner planes held. The barriers use this stack's line-up, HSE06 edges for the channel, and dielectric-dependent PBE0 edges for the vibrating glass. The channel is two mirrored halves, whose backs are capped with hydrogen and face each other across a gap.", "check_against_measurements": {"summary": "Barriers for holes were compared with 18 photoemission values from three groups, mostly of simple oxides on GaN. A change of insulator within one group's values was 0.63 eV off, against 1.03 eV for predicting no change, but among the metal oxides alone it was hardly better than predicting no change. Barriers for electrons failed the same check (1.6 eV off, no better than no change), and oxynitrides, the interface's own dipole and the other properties are unchecked.", "properties": {"barrier for holes": {"bar": "missed, with an error in a change of 0.63 eV, where 0.5 was allowed and predicting no change gives 1.03", "least_change_taken_as_resolved": "0.65 eV"}}, "failed": {"barrier for electrons": "an error in a change of 1.63 eV, against a bar of 0.50 and 1.60 for predicting no change"}}, "caveats": ["The hybrid's gaps of these glasses can miss those of real films by about 2 eV either way. Silica's is 9.9 eV against a measured 8.9 (Afanas'ev and Stesmans, 2000), and MgO's barriers on GaN are 2.3 eV for holes and 0.1 for electrons, against a measured 1.2 and 2.8 (Supardan and colleagues, 2019)."], "caution": "Some of these results are doubtful; see the notes after them.", "quench_ps": 13.8, "barriers_ev": {"electrons": 2.286, "holes": 0.596}, "r2scan_gap_at_one_k_point_ev": 2.223, "largest_force_left_ev_angstrom": 0.102, "structure_from_learned_potential": {"lattice_angstrom": [[9.567, 5.524, 0.0], [-9.567, 5.524, 0.0], [0.0, 0.0, 46.472]], "sites_fractional": [["Ga", 0.9969, 0.5009, 0.6048], ["Ga", 0.1645, 0.8341, 0.6035], ["Ga", 0.9941, 0.9977, 0.6045], ["Ga", 0.1629, 0.3348, 0.6056], ["Ga", 0.3295, 0.6673, 0.6035], ["Ga", 0.3249, 0.1625, 0.6026], ["Ga", 0.4951, 0.5003, 0.6031], ["Ga", 0.6644, 0.8329, 0.6043], ["Ga", 0.4986, 0.0026, 0.6028], ["Ga", 0.6656, 0.3374, 0.6034], ["Ga", 0.8339, 0.6685, 0.6027], ["Ga", 0.8314, 0.1699, 0.6043], ["N", 0.1632, 0.6672, 0.5902], ["N", 0.3308, 0.9995, 0.5894], ["N", 0.1598, 0.1671, 0.5906], ["N", 0.3283, 0.5003, 0.5899], ["N", 0.4984, 0.8333, 0.5902], ["N", 0.4952, 0.3311, 0.5903], ["N", 0.6641, 0.6664, 0.5902], ["N", 0.8298, 0.0012, 0.5909], ["N", 0.6658, 0.1707, 0.5898], ["N", 0.8318, 0.5007, 0.5898], ["N", 0.9994, 0.8353, 0.5892], ["N", 0.9984, 0.3358, 0.5904], ["Ga", 0.1661, 0.6666, 0.548], ["Ga", 0.333, 0.9997, 0.5476], ["Ga", 0.1653, 0.167, 0.5482], ["Ga", 0.3321, 0.4997, 0.548], ["Ga", 0.4999, 0.833, 0.548], ["Ga", 0.4996, 0.3329, 0.5479], ["Ga", 0.6663, 0.6667, 0.548], ["Ga", 0.8331, 0.0003, 0.5483], ["Ga", 0.667, 0.1674, 0.5479], ["Ga", 0.8336, 0.5, 0.5478], ["Ga", 0.0003, 0.8339, 0.5477], ["Ga", 0.0002, 0.3339, 0.5484], ["N", 0.0, 0.5, 0.5341], ["N", 0.1667, 0.8333, 0.5341], ["N", 0.0, 0.0, 0.5341], ["N", 0.1667, 0.3333, 0.5341], ["N", 0.3333, 0.6667, 0.5341], ["N", 0.3333, 0.1667, 0.5341], ["N", 0.5, 0.5, 0.5341], ["N", 0.6667, 0.8333, 0.5341], ["N", 0.5, 0.0, 0.5341], ["N", 0.6667, 0.3333, 0.5341], ["N", 0.8333, 0.6667, 0.5341], ["N", 0.8333, 0.1667, 0.5341], ["Ga", 0.0, 0.5, 0.492], ["Ga", 0.1667, 0.8333, 0.492], ["Ga", 0.0, 0.0, 0.492], ["Ga", 0.1667, 0.3333, 0.492], ["Ga", 0.3333, 0.6667, 0.492], ["Ga", 0.3333, 0.1667, 0.492], ["Ga", 0.5, 0.5, 0.492], ["Ga", 0.6667, 0.8333, 0.492], ["Ga", 0.5, 0.0, 0.492], ["Ga", 0.6667, 0.3333, 0.492], ["Ga", 0.8333, 0.6667, 0.492], ["Ga", 0.8333, 0.1667, 0.492], ["N", 0.1667, 0.6667, 0.4782], ["N", 0.3333, 1.0, 0.4782], ["N", 0.1667, 0.1667, 0.4782], ["N", 0.3333, 0.5, 0.4782], ["N", 0.5, 0.8333, 0.4782], ["N", 0.5, 0.3333, 0.4782], ["N", 0.6667, 0.6667, 0.4782], ["N", 0.8333, 1.0, 0.4782], ["N", 0.6667, 0.1667, 0.4782], ["N", 0.8333, 0.5, 0.4782], ["N", 0.0, 0.8333, 0.4782], ["N", 1.0, 0.3333, 0.4782], ["Ga", 0.1667, 0.6667, 0.4361], ["Ga", 0.3333, 1.0, 0.4361], ["Ga", 0.1667, 0.1667, 0.4361], ["Ga", 0.3333, 0.5, 0.4361], ["Ga", 0.5, 0.8333, 0.4361], ["Ga", 0.5, 0.3333, 0.4361], ["Ga", 0.6667, 0.6667, 0.4361], ["Ga", 0.8333, 1.0, 0.4361], ["Ga", 0.6667, 0.1667, 0.4361], ["Ga", 0.8333, 0.5, 0.4361], ["Ga", 0.0, 0.8333, 0.4361], ["Ga", 1.0, 0.3333, 0.4361], ["N", 0.0, 0.5, 0.4223], ["N", 0.1667, 0.8333, 0.4223], ["N", 0.0, 0.0, 0.4223], ["N", 0.1667, 0.3333, 0.4223], ["N", 0.3333, 0.6667, 0.4223], ["N", 0.3333, 0.1667, 0.4223], ["N", 0.5, 0.5, 0.4223], ["N", 0.6667, 0.8333, 0.4223], ["N", 0.5, 0.0, 0.4223], ["N", 0.6667, 0.3333, 0.4223], ["N", 0.8333, 0.6667, 0.4223], ["N", 0.8333, 0.1667, 0.4223], ["Ga", 0.0, 0.5, 0.3802], ["Ga", 0.1667, 0.8333, 0.3802], ["Ga", 0.0, 0.0, 0.3802], ["Ga", 0.1667, 0.3333, 0.3802], ["Ga", 0.3333, 0.6667, 0.3802], ["Ga", 0.3333, 0.1667, 0.3802], ["Ga", 0.5, 0.5, 0.3802], ["Ga", 0.6667, 0.8333, 0.3802], ["Ga", 0.5, 0.0, 0.3802], ["Ga", 0.6667, 0.3333, 0.3802], ["Ga", 0.8333, 0.6667, 0.3802], ["Ga", 0.8333, 0.1667, 0.3802], ["N", 0.1667, 0.6667, 0.3664], ["N", 0.3333, 1.0, 0.3664], ["N", 0.1667, 0.1667, 0.3664], ["N", 0.3333, 0.5, 0.3664], ["N", 0.5, 0.8333, 0.3664], ["N", 0.5, 0.3333, 0.3664], ["N", 0.6667, 0.6667, 0.3664], ["N", 0.8333, 1.0, 0.3664], ["N", 0.6667, 0.1667, 0.3664], ["N", 0.8333, 0.5, 0.3664], ["N", 0.0, 0.8333, 0.3664], ["N", 1.0, 0.3333, 0.3664], ["H", 0.3333, 1.0, 0.3445], ["H", 0.1667, 0.1667, 0.3445], ["H", 0.3333, 0.5, 0.3445], ["H", 0.5, 0.8333, 0.3445], ["H", 0.6667, 0.6667, 0.3445], ["H", 0.6667, 0.1667, 0.3445], ["H", 0.8333, 0.5, 0.3445], ["H", 0.0, 0.8333, 0.3445], ["H", 1.0, 0.3333, 0.3445], ["Ga", 0.9991, 0.4975, 0.9999], ["Ga", 0.1722, 0.8346, 0.0014], ["Ga", 0.0068, 0.0012, 0.9987], ["Ga", 0.1717, 0.3345, 0.9996], ["Ga", 0.3328, 0.6645, 0.9975], ["Ga", 0.3402, 0.1689, 0.9996], ["Ga", 0.5024, 0.4985, 0.9997], ["Ga", 0.6688, 0.8339, 0.007], ["Ga", 0.5058, 0.0037, 0.0011], ["Ga", 0.6695, 0.3355, 0.0022], ["Ga", 0.8395, 0.6685, 0.0004], ["Ga", 0.8407, 0.1701, 0.9987], ["N", 0.1688, 0.6648, 0.0132], ["N", 0.3387, 0.0027, 0.0145], ["N", 0.1716, 0.1675, 0.0132], ["N", 0.3376, 0.5023, 0.0132], ["N", 0.4998, 0.8318, 0.0133], ["N", 0.5023, 0.3346, 0.0147], ["N", 0.6695, 0.6665, 0.0133], ["N", 0.8381, 0.0011, 0.0129], ["N", 0.6744, 0.1693, 0.0142], ["N", 0.8351, 0.502, 0.0149], ["N", 0.0041, 0.8357, 0.0142], ["N", 0.0051, 0.3328, 0.0139], ["Ga", 0.1668, 0.6659, 0.0555], ["Ga", 0.3338, 0.0009, 0.0562], ["Ga", 0.1677, 0.1671, 0.0554], ["Ga", 0.3335, 0.5003, 0.0553], ["Ga", 0.4977, 0.8326, 0.0564], ["Ga", 0.4997, 0.333, 0.0563], ["Ga", 0.6669, 0.6646, 0.0565], ["Ga", 0.8362, 0.0025, 0.0562], ["Ga", 0.6682, 0.1673, 0.056], ["Ga", 0.8341, 0.5003, 0.0563], ["Ga", 0.0007, 0.834, 0.0559], ["Ga", 0.0009, 0.3335, 0.0557], ["N", 0.0, 0.5, 0.0697], ["N", 0.1667, 0.8333, 0.0697], ["N", 0.0, 0.0, 0.0697], ["N", 0.1667, 0.3333, 0.0697], ["N", 0.3333, 0.6667, 0.0697], ["N", 0.3333, 0.1667, 0.0697], ["N", 0.5, 0.5, 0.0697], ["N", 0.6667, 0.8333, 0.0697], ["N", 0.5, 0.0, 0.0697], ["N", 0.6667, 0.3333, 0.0697], ["N", 0.8333, 0.6667, 0.0697], ["N", 0.8333, 0.1667, 0.0697], ["Ga", 0.0, 0.5, 0.1118], ["Ga", 0.1667, 0.8333, 0.1118], ["Ga", 0.0, 0.0, 0.1118], ["Ga", 0.1667, 0.3333, 0.1118], ["Ga", 0.3333, 0.6667, 0.1118], ["Ga", 0.3333, 0.1667, 0.1118], ["Ga", 0.5, 0.5, 0.1118], ["Ga", 0.6667, 0.8333, 0.1118], ["Ga", 0.5, 0.0, 0.1118], ["Ga", 0.6667, 0.3333, 0.1118], ["Ga", 0.8333, 0.6667, 0.1118], ["Ga", 0.8333, 0.1667, 0.1118], ["N", 0.1667, 0.6667, 0.1255], ["N", 0.3333, 1.0, 0.1255], ["N", 0.1667, 0.1667, 0.1255], ["N", 0.3333, 0.5, 0.1255], ["N", 0.5, 0.8333, 0.1255], ["N", 0.5, 0.3333, 0.1255], ["N", 0.6667, 0.6667, 0.1255], ["N", 0.8333, 1.0, 0.1255], ["N", 0.6667, 0.1667, 0.1255], ["N", 0.8333, 0.5, 0.1255], ["N", 0.0, 0.8333, 0.1255], ["N", 1.0, 0.3333, 0.1255], ["Ga", 0.1667, 0.6667, 0.1677], ["Ga", 0.3333, 1.0, 0.1677], ["Ga", 0.1667, 0.1667, 0.1677], ["Ga", 0.3333, 0.5, 0.1677], ["Ga", 0.5, 0.8333, 0.1677], ["Ga", 0.5, 0.3333, 0.1677], ["Ga", 0.6667, 0.6667, 0.1677], ["Ga", 0.8333, 1.0, 0.1677], ["Ga", 0.6667, 0.1667, 0.1677], ["Ga", 0.8333, 0.5, 0.1677], ["Ga", 0.0, 0.8333, 0.1677], ["Ga", 1.0, 0.3333, 0.1677], ["N", 0.0, 0.5, 0.1814], ["N", 0.1667, 0.8333, 0.1814], ["N", 0.0, 0.0, 0.1814], ["N", 0.1667, 0.3333, 0.1814], ["N", 0.3333, 0.6667, 0.1814], ["N", 0.3333, 0.1667, 0.1814], ["N", 0.5, 0.5, 0.1814], ["N", 0.6667, 0.8333, 0.1814], ["N", 0.5, 0.0, 0.1814], ["N", 0.6667, 0.3333, 0.1814], ["N", 0.8333, 0.6667, 0.1814], ["N", 0.8333, 0.1667, 0.1814], ["Ga", 0.0, 0.5, 0.2235], ["Ga", 0.1667, 0.8333, 0.2235], ["Ga", 0.0, 0.0, 0.2235], ["Ga", 0.1667, 0.3333, 0.2235], ["Ga", 0.3333, 0.6667, 0.2235], ["Ga", 0.3333, 0.1667, 0.2235], ["Ga", 0.5, 0.5, 0.2235], ["Ga", 0.6667, 0.8333, 0.2235], ["Ga", 0.5, 0.0, 0.2235], ["Ga", 0.6667, 0.3333, 0.2235], ["Ga", 0.8333, 0.6667, 0.2235], ["Ga", 0.8333, 0.1667, 0.2235], ["N", 0.1667, 0.6667, 0.2373], ["N", 0.3333, 1.0, 0.2373], ["N", 0.1667, 0.1667, 0.2373], ["N", 0.3333, 0.5, 0.2373], ["N", 0.5, 0.8333, 0.2373], ["N", 0.5, 0.3333, 0.2373], ["N", 0.6667, 0.6667, 0.2373], ["N", 0.8333, 1.0, 0.2373], ["N", 0.6667, 0.1667, 0.2373], ["N", 0.8333, 0.5, 0.2373], ["N", 0.0, 0.8333, 0.2373], ["N", 1.0, 0.3333, 0.2373], ["H", 0.3333, 1.0, 0.2593], ["H", 0.1667, 0.1667, 0.2593], ["H", 0.3333, 0.5, 0.2593], ["H", 0.5, 0.8333, 0.2593], ["H", 0.6667, 0.6667, 0.2593], ["H", 0.6667, 0.1667, 0.2593], ["H", 0.8333, 0.5, 0.2593], ["H", 0.0, 0.8333, 0.2593], ["H", 1.0, 0.3333, 0.2593], ["O", 0.9908, 0.9686, 0.6442], ["Sc", 0.5043, 0.8405, 0.6642], ["Sc", 0.837, 0.5137, 0.9367], ["O", 0.9986, 0.5849, 0.8041], ["O", 0.8441, 0.1708, 0.9588], ["Sc", 0.6809, 0.0484, 0.8271], ["Al", 0.1519, 0.9887, 0.6575], ["O", 0.0248, 0.0026, 0.9592], ["O", 0.6664, 0.6325, 0.7567], ["O", 0.1773, 0.3331, 0.9594], ["Al", 0.5155, 0.3493, 0.9395], ["Sc", 0.0485, 0.0694, 0.7221], ["Sc", 0.8304, 0.5295, 0.6715], ["O", 0.2172, 0.1423, 0.8499], ["O", 0.341, 0.049, 0.7308], ["Sc", 0.4276, 0.0465, 0.7725], ["Sc", 0.5902, 0.6459, 0.7171], ["O", 0.5183, 0.0097, 0.6418], ["Al", 0.7574, 0.8255, 0.8235], ["O", 0.4404, 0.4644, 0.7953], ["Sc", 0.5473, 0.4778, 0.8314], ["O", 0.7386, 0.8521, 0.7162], ["O", 0.1782, 0.9893, 0.9139], ["O", 0.3262, 0.6748, 0.6439], ["O", 0.8533, 0.9944, 0.8376], ["O", 0.5051, 0.1888, 0.6923], ["O", 0.1549, 0.3467, 0.6456], ["O", 0.4513, 0.6691, 0.6914], ["O", 0.7156, 0.6142, 0.6902], ["O", 0.2267, 0.2136, 0.7382], ["Sc", 0.6802, 0.3266, 0.8796], ["O", 0.9805, 0.3586, 0.7609], ["O", 0.3001, 0.1427, 0.6429], ["O", 0.3323, 0.6616, 0.8088], ["O", 0.8454, 0.4905, 0.859], ["O", 0.1261, 0.9811, 0.6944], ["O", 0.8588, 0.6761, 0.9612], ["Sc", 0.2926, 0.2756, 0.779], ["O", 0.138, 0.5229, 0.917], ["Sc", 0.5036, 0.9771, 0.881], ["Sc", 0.4032, 0.1311, 0.8343], ["O", 0.8422, 0.6737, 0.6421], ["O", 0.5232, 0.0692, 0.8099], ["O", 0.5037, 0.4851, 0.9601], ["Al", 0.4702, 0.0218, 0.7116], ["O", 0.19, 0.8517, 0.9622], ["Sc", 0.0443, 0.0229, 0.8265], ["O", 0.9407, 0.1544, 0.7009], ["O", 0.8488, 0.3475, 0.9113], ["O", 0.4137, 0.6472, 0.7444], ["Sc", 0.8088, 0.8014, 0.6669], ["Sc", 0.8908, 0.655, 0.8294], ["O", 0.006, 0.6509, 0.6967], ["Sc", 0.1873, 0.6764, 0.7854], ["Sc", 0.1532, 0.6765, 0.6667], ["Sc", 0.2836, 0.3059, 0.8749], ["O", 0.0944, 0.194, 0.7966], ["O", 0.5362, 0.8549, 0.8542], ["Al", 0.9555, 0.2056, 0.7801], ["O", 0.6564, 0.4332, 0.9139], ["Al", 0.304, 0.6597, 0.7179], ["O", 0.8989, 0.83, 0.8022], ["O", 0.3487, 0.9774, 0.8613], ["Sc", 0.9665, 0.4772, 0.7274], ["Sc", 0.7488, 0.0389, 0.7239], ["O", 0.6982, 0.4587, 0.8019], ["Sc", 0.4781, 0.6558, 0.7837], ["Sc", 0.0113, 0.5333, 0.8846], ["Sc", 0.9888, 0.3109, 0.6716], ["Sc", 0.0121, 0.338, 0.9344], ["Sc", 0.1753, 0.1633, 0.9336], ["O", 0.5112, 0.3134, 0.8561], ["O", 0.8312, 0.2111, 0.8039], ["O", 0.9946, 0.6777, 0.9097], ["Sc", 0.3575, 0.0054, 0.9375], ["O", 0.5357, 0.1371, 0.9121], ["O", 0.4636, 0.4724, 0.6419], ["O", 0.1722, 0.516, 0.6939], ["O", 0.9621, 0.4646, 0.962], ["Sc", 0.8275, 0.8403, 0.7626], ["O", 0.9962, 0.517, 0.6449], ["Al", 0.6562, 0.4685, 0.7645], ["O", 0.5206, 0.0213, 0.9622], ["O", 0.3932, 0.3636, 0.6948], ["Sc", 0.3564, 0.492, 0.9346], ["O", 0.8415, 0.3545, 0.6917], ["O", 0.0067, 0.8868, 0.7439], ["O", 0.3374, 0.8508, 0.9114], ["O", 0.3993, 0.6318, 0.9033], ["O", 0.0328, 0.8343, 0.849], ["O", 0.3627, 0.1828, 0.9591], ["O", 0.1581, 0.6444, 0.7415], ["O", 0.8849, 0.0549, 0.7566], ["Sc", 0.1569, 0.8499, 0.7299], ["O", 0.8332, 0.1953, 0.6437], ["Sc", 0.4672, 0.3082, 0.6615], ["O", 0.6106, 0.0119, 0.6912], ["Sc", 0.1672, 0.8492, 0.8784], ["O", 0.341, 0.6538, 0.9581], ["O", 0.6646, 0.826, 0.645], ["O", 0.5728, 0.0396, 0.7435], ["O", 0.7057, 0.6652, 0.8402], ["O", 0.6617, 0.3497, 0.6445], ["Sc", 0.8493, 0.398, 0.7902], ["Al", 0.2946, 0.6844, 0.9224], ["Al", 0.3889, 0.2344, 0.7214], ["O", 0.1868, 0.6714, 0.8658], ["O", 0.2497, 0.8653, 0.7726], ["O", 0.6637, 0.1466, 0.8619], ["O", 0.3801, 0.4832, 0.8531], ["O", 0.3721, 0.3271, 0.9156], ["O", 0.808, 0.4634, 0.7513], ["Sc", 0.6674, 0.1832, 0.6653], ["O", 0.3318, 0.8284, 0.7008], ["O", 0.3274, 0.1358, 0.7957], ["Sc", 0.3272, 0.489, 0.6686], ["O", 0.5003, 0.3273, 0.7508], ["Sc", 0.367, 0.6623, 0.8546], ["Sc", 0.0291, 0.8343, 0.9401], ["Sc", 0.6846, 0.187, 0.9418], ["O", 0.1131, 0.2544, 0.9048], ["O", 0.1695, 0.8459, 0.6439], ["O", 0.6555, 0.8316, 0.7952], ["O", 0.6571, 0.3366, 0.9621]]}, "structure_after_r2scan": {"lattice_angstrom": [[9.567, 5.524, 0.0], [-9.567, 5.524, 0.0], [0.0, 0.0, 46.472]], "sites_fractional": [["Ga", 0.9961, 0.4996, 0.6049], ["Ga", 0.1639, 0.8328, 0.6035], ["Ga", 0.9934, 0.9962, 0.6044], ["Ga", 0.1616, 0.333, 0.6055], ["Ga", 0.3286, 0.6657, 0.6035], ["Ga", 0.3242, 0.1611, 0.6028], ["Ga", 0.4942, 0.4985, 0.6032], ["Ga", 0.6641, 0.8313, 0.6046], ["Ga", 0.4982, 0.0008, 0.6028], ["Ga", 0.6645, 0.3354, 0.6034], ["Ga", 0.8335, 0.6674, 0.6029], ["Ga", 0.8307, 0.1687, 0.6043], ["N", 0.1626, 0.6661, 0.5902], ["N", 0.3304, 0.9986, 0.5895], ["N", 0.1595, 0.1657, 0.5906], ["N", 0.3276, 0.4988, 0.5899], ["N", 0.4981, 0.8316, 0.5902], ["N", 0.4943, 0.3295, 0.5903], ["N", 0.6636, 0.6649, 0.5903], ["N", 0.8292, 0.9999, 0.5909], ["N", 0.6652, 0.1694, 0.5897], ["N", 0.8309, 0.4993, 0.5899], ["N", 0.9989, 0.8339, 0.5892], ["N", 0.9976, 0.3346, 0.5904], ["Ga", 0.1659, 0.6665, 0.5482], ["Ga", 0.3329, 0.9997, 0.5477], ["Ga", 0.1652, 0.1669, 0.5484], ["Ga", 0.3319, 0.4995, 0.5481], ["Ga", 0.5, 0.8328, 0.5481], ["Ga", 0.4994, 0.3327, 0.5481], ["Ga", 0.6663, 0.6667, 0.5482], ["Ga", 0.8329, 0.0002, 0.5485], ["Ga", 0.6669, 0.1674, 0.548], ["Ga", 0.8335, 0.4999, 0.548], ["Ga", 0.0002, 0.8337, 0.5477], ["Ga", 0.0001, 0.3339, 0.5485], ["N", 0.0, 0.5, 0.5341], ["N", 0.1667, 0.8333, 0.5341], ["N", 0.0, 0.0, 0.5341], ["N", 0.1667, 0.3333, 0.5341], ["N", 0.3333, 0.6667, 0.5341], ["N", 0.3333, 0.1667, 0.5341], ["N", 0.5, 0.5, 0.5341], ["N", 0.6667, 0.8333, 0.5341], ["N", 0.5, 0.0, 0.5341], ["N", 0.6667, 0.3333, 0.5341], ["N", 0.8333, 0.6667, 0.5341], ["N", 0.8333, 0.1667, 0.5341], ["Ga", 0.0, 0.5, 0.492], ["Ga", 0.1667, 0.8333, 0.492], ["Ga", 0.0, 0.0, 0.492], ["Ga", 0.1667, 0.3333, 0.492], ["Ga", 0.3333, 0.6667, 0.492], ["Ga", 0.3333, 0.1667, 0.492], ["Ga", 0.5, 0.5, 0.492], ["Ga", 0.6667, 0.8333, 0.492], ["Ga", 0.5, 0.0, 0.492], ["Ga", 0.6667, 0.3333, 0.492], ["Ga", 0.8333, 0.6667, 0.492], ["Ga", 0.8333, 0.1667, 0.492], ["N", 0.1667, 0.6667, 0.4782], ["N", 0.3333, 1.0, 0.4782], ["N", 0.1667, 0.1667, 0.4782], ["N", 0.3333, 0.5, 0.4782], ["N", 0.5, 0.8333, 0.4782], ["N", 0.5, 0.3333, 0.4782], ["N", 0.6667, 0.6667, 0.4782], ["N", 0.8333, 1.0, 0.4782], ["N", 0.6667, 0.1667, 0.4782], ["N", 0.8333, 0.5, 0.4782], ["N", 0.0, 0.8333, 0.4782], ["N", 1.0, 0.3333, 0.4782], ["Ga", 0.1667, 0.6667, 0.4361], ["Ga", 0.3333, 1.0, 0.4361], ["Ga", 0.1667, 0.1667, 0.4361], ["Ga", 0.3333, 0.5, 0.4361], ["Ga", 0.5, 0.8333, 0.4361], ["Ga", 0.5, 0.3333, 0.4361], ["Ga", 0.6667, 0.6667, 0.4361], ["Ga", 0.8333, 1.0, 0.4361], ["Ga", 0.6667, 0.1667, 0.4361], ["Ga", 0.8333, 0.5, 0.4361], ["Ga", 0.0, 0.8333, 0.4361], ["Ga", 1.0, 0.3333, 0.4361], ["N", 0.0, 0.5, 0.4223], ["N", 0.1667, 0.8333, 0.4223], ["N", 0.0, 0.0, 0.4223], ["N", 0.1667, 0.3333, 0.4223], ["N", 0.3333, 0.6667, 0.4223], ["N", 0.3333, 0.1667, 0.4223], ["N", 0.5, 0.5, 0.4223], ["N", 0.6667, 0.8333, 0.4223], ["N", 0.5, 0.0, 0.4223], ["N", 0.6667, 0.3333, 0.4223], ["N", 0.8333, 0.6667, 0.4223], ["N", 0.8333, 0.1667, 0.4223], ["Ga", 0.0, 0.5, 0.3802], ["Ga", 0.1667, 0.8333, 0.3802], ["Ga", 0.0, 0.0, 0.3802], ["Ga", 0.1667, 0.3333, 0.3802], ["Ga", 0.3333, 0.6667, 0.3802], ["Ga", 0.3333, 0.1667, 0.3802], ["Ga", 0.5, 0.5, 0.3802], ["Ga", 0.6667, 0.8333, 0.3802], ["Ga", 0.5, 0.0, 0.3802], ["Ga", 0.6667, 0.3333, 0.3802], ["Ga", 0.8333, 0.6667, 0.3802], ["Ga", 0.8333, 0.1667, 0.3802], ["N", 0.1667, 0.6667, 0.3664], ["N", 0.3333, 1.0, 0.3664], ["N", 0.1667, 0.1667, 0.3664], ["N", 0.3333, 0.5, 0.3664], ["N", 0.5, 0.8333, 0.3664], ["N", 0.5, 0.3333, 0.3664], ["N", 0.6667, 0.6667, 0.3664], ["N", 0.8333, 1.0, 0.3664], ["N", 0.6667, 0.1667, 0.3664], ["N", 0.8333, 0.5, 0.3664], ["N", 0.0, 0.8333, 0.3664], ["N", 1.0, 0.3333, 0.3664], ["H", 0.3333, 1.0, 0.3445], ["H", 0.1667, 0.1667, 0.3445], ["H", 0.3333, 0.5, 0.3445], ["H", 0.5, 0.8333, 0.3445], ["H", 0.6667, 0.6667, 0.3445], ["H", 0.6667, 0.1667, 0.3445], ["H", 0.8333, 0.5, 0.3445], ["H", 0.0, 0.8333, 0.3445], ["H", 1.0, 0.3333, 0.3445], ["Ga", 0.9987, 0.4969, 0.9994], ["Ga", 0.1721, 0.8342, 0.001], ["Ga", 0.0067, 0.0008, 0.9984], ["Ga", 0.1712, 0.334, 0.9992], ["Ga", 0.3324, 0.6637, 0.997], ["Ga", 0.34, 0.1685, 0.9992], ["Ga", 0.5016, 0.498, 0.9993], ["Ga", 0.6687, 0.8339, 0.0064], ["Ga", 0.5054, 0.0033, 0.0007], ["Ga", 0.6692, 0.3352, 0.0018], ["Ga", 0.8395, 0.6682, 0.0], ["Ga", 0.8402, 0.1697, 0.9984], ["N", 0.1687, 0.6644, 0.013], ["N", 0.3386, 0.0027, 0.0143], ["N", 0.1718, 0.1674, 0.013], ["N", 0.3373, 0.5019, 0.013], ["N", 0.4995, 0.8313, 0.0131], ["N", 0.5021, 0.3343, 0.0145], ["N", 0.6694, 0.6663, 0.0131], ["N", 0.8382, 0.001, 0.0128], ["N", 0.6741, 0.1692, 0.014], ["N", 0.835, 0.5016, 0.0147], ["N", 0.0042, 0.8353, 0.0141], ["N", 0.0049, 0.3325, 0.0137], ["Ga", 0.1667, 0.6658, 0.0552], ["Ga", 0.3337, 0.001, 0.0559], ["Ga", 0.1678, 0.1672, 0.0551], ["Ga", 0.3334, 0.5002, 0.0551], ["Ga", 0.4975, 0.8325, 0.0561], ["Ga", 0.4997, 0.333, 0.056], ["Ga", 0.6669, 0.6645, 0.0562], ["Ga", 0.8362, 0.0025, 0.0559], ["Ga", 0.6682, 0.1674, 0.0558], ["Ga", 0.834, 0.5002, 0.056], ["Ga", 0.0007, 0.8339, 0.0557], ["Ga", 0.001, 0.3335, 0.0554], ["N", 0.0, 0.5, 0.0697], ["N", 0.1667, 0.8333, 0.0697], ["N", 0.0, 0.0, 0.0697], ["N", 0.1667, 0.3333, 0.0697], ["N", 0.3333, 0.6667, 0.0697], ["N", 0.3333, 0.1667, 0.0697], ["N", 0.5, 0.5, 0.0697], ["N", 0.6667, 0.8333, 0.0697], ["N", 0.5, 0.0, 0.0697], ["N", 0.6667, 0.3333, 0.0697], ["N", 0.8333, 0.6667, 0.0697], ["N", 0.8333, 0.1667, 0.0697], ["Ga", 0.0, 0.5, 0.1118], ["Ga", 0.1667, 0.8333, 0.1118], ["Ga", 0.0, 0.0, 0.1118], ["Ga", 0.1667, 0.3333, 0.1118], ["Ga", 0.3333, 0.6667, 0.1118], ["Ga", 0.3333, 0.1667, 0.1118], ["Ga", 0.5, 0.5, 0.1118], ["Ga", 0.6667, 0.8333, 0.1118], ["Ga", 0.5, 0.0, 0.1118], ["Ga", 0.6667, 0.3333, 0.1118], ["Ga", 0.8333, 0.6667, 0.1118], ["Ga", 0.8333, 0.1667, 0.1118], ["N", 0.1667, 0.6667, 0.1255], ["N", 0.3333, 1.0, 0.1255], ["N", 0.1667, 0.1667, 0.1255], ["N", 0.3333, 0.5, 0.1255], ["N", 0.5, 0.8333, 0.1255], ["N", 0.5, 0.3333, 0.1255], ["N", 0.6667, 0.6667, 0.1255], ["N", 0.8333, 1.0, 0.1255], ["N", 0.6667, 0.1667, 0.1255], ["N", 0.8333, 0.5, 0.1255], ["N", 0.0, 0.8333, 0.1255], ["N", 1.0, 0.3333, 0.1255], ["Ga", 0.1667, 0.6667, 0.1677], ["Ga", 0.3333, 1.0, 0.1677], ["Ga", 0.1667, 0.1667, 0.1677], ["Ga", 0.3333, 0.5, 0.1677], ["Ga", 0.5, 0.8333, 0.1677], ["Ga", 0.5, 0.3333, 0.1677], ["Ga", 0.6667, 0.6667, 0.1677], ["Ga", 0.8333, 1.0, 0.1677], ["Ga", 0.6667, 0.1667, 0.1677], ["Ga", 0.8333, 0.5, 0.1677], ["Ga", 0.0, 0.8333, 0.1677], ["Ga", 1.0, 0.3333, 0.1677], ["N", 0.0, 0.5, 0.1814], ["N", 0.1667, 0.8333, 0.1814], ["N", 0.0, 0.0, 0.1814], ["N", 0.1667, 0.3333, 0.1814], ["N", 0.3333, 0.6667, 0.1814], ["N", 0.3333, 0.1667, 0.1814], ["N", 0.5, 0.5, 0.1814], ["N", 0.6667, 0.8333, 0.1814], ["N", 0.5, 0.0, 0.1814], ["N", 0.6667, 0.3333, 0.1814], ["N", 0.8333, 0.6667, 0.1814], ["N", 0.8333, 0.1667, 0.1814], ["Ga", 0.0, 0.5, 0.2235], ["Ga", 0.1667, 0.8333, 0.2235], ["Ga", 0.0, 0.0, 0.2235], ["Ga", 0.1667, 0.3333, 0.2235], ["Ga", 0.3333, 0.6667, 0.2235], ["Ga", 0.3333, 0.1667, 0.2235], ["Ga", 0.5, 0.5, 0.2235], ["Ga", 0.6667, 0.8333, 0.2235], ["Ga", 0.5, 0.0, 0.2235], ["Ga", 0.6667, 0.3333, 0.2235], ["Ga", 0.8333, 0.6667, 0.2235], ["Ga", 0.8333, 0.1667, 0.2235], ["N", 0.1667, 0.6667, 0.2373], ["N", 0.3333, 1.0, 0.2373], ["N", 0.1667, 0.1667, 0.2373], ["N", 0.3333, 0.5, 0.2373], ["N", 0.5, 0.8333, 0.2373], ["N", 0.5, 0.3333, 0.2373], ["N", 0.6667, 0.6667, 0.2373], ["N", 0.8333, 1.0, 0.2373], ["N", 0.6667, 0.1667, 0.2373], ["N", 0.8333, 0.5, 0.2373], ["N", 0.0, 0.8333, 0.2373], ["N", 1.0, 0.3333, 0.2373], ["H", 0.3333, 1.0, 0.2593], ["H", 0.1667, 0.1667, 0.2593], ["H", 0.3333, 0.5, 0.2593], ["H", 0.5, 0.8333, 0.2593], ["H", 0.6667, 0.6667, 0.2593], ["H", 0.6667, 0.1667, 0.2593], ["H", 0.8333, 0.5, 0.2593], ["H", 0.0, 0.8333, 0.2593], ["H", 1.0, 0.3333, 0.2593], ["O", 0.989, 0.9661, 0.6439], ["Sc", 0.5025, 0.8357, 0.6644], ["Sc", 0.8349, 0.5114, 0.9363], ["O", 0.9934, 0.5778, 0.8034], ["O", 0.8422, 0.1695, 0.9587], ["Sc", 0.6754, 0.0415, 0.8268], ["Al", 0.1494, 0.9856, 0.6575], ["O", 0.0243, 0.0008, 0.9591], ["O", 0.6577, 0.6193, 0.7559], ["O", 0.1748, 0.3305, 0.9592], ["Al", 0.5138, 0.3476, 0.9395], ["Sc", 0.0428, 0.0621, 0.7222], ["Sc", 0.8296, 0.5263, 0.6714], ["O", 0.2123, 0.1358, 0.8495], ["O", 0.334, 0.0399, 0.7301], ["Sc", 0.4217, 0.0411, 0.772], ["Sc", 0.5817, 0.6314, 0.7163], ["O", 0.5179, 0.0053, 0.6416], ["Al", 0.7526, 0.818, 0.8226], ["O", 0.4351, 0.4528, 0.7948], ["Sc", 0.5428, 0.4707, 0.831], ["O", 0.7314, 0.8415, 0.7156], ["O", 0.1765, 0.9866, 0.9137], ["O", 0.3243, 0.6705, 0.6437], ["O", 0.8477, 0.987, 0.8364], ["O", 0.499, 0.1825, 0.6924], ["O", 0.1516, 0.3435, 0.6453], ["O", 0.4471, 0.6638, 0.6912], ["O", 0.711, 0.6065, 0.6895], ["O", 0.2244, 0.207, 0.737], ["Sc", 0.6749, 0.3209, 0.8793], ["O", 0.9731, 0.3478, 0.7603], ["O", 0.2989, 0.1408, 0.6431], ["O", 0.3283, 0.6521, 0.8083], ["O", 0.8414, 0.4851, 0.8589], ["O", 0.1172, 0.9727, 0.694], ["O", 0.8578, 0.6741, 0.9609], ["Sc", 0.2863, 0.2657, 0.7783], ["O", 0.1349, 0.5192, 0.9167], ["Sc", 0.4996, 0.9711, 0.8806], ["Sc", 0.3988, 0.1243, 0.8338], ["O", 0.8414, 0.6719, 0.6422], ["O", 0.5203, 0.0659, 0.8091], ["O", 0.5005, 0.4824, 0.9598], ["Al", 0.4641, 0.0133, 0.7114], ["O", 0.1885, 0.8504, 0.9619], ["Sc", 0.0399, 0.0155, 0.8259], ["O", 0.9337, 0.1448, 0.7006], ["O", 0.8451, 0.3433, 0.9112], ["O", 0.4043, 0.6331, 0.7441], ["Sc", 0.8076, 0.7981, 0.6676], ["Sc", 0.8869, 0.6493, 0.8288], ["O", 0.0032, 0.6457, 0.6965], ["Sc", 0.1831, 0.6682, 0.7852], ["Sc", 0.1516, 0.6741, 0.667], ["Sc", 0.2841, 0.3001, 0.8743], ["O", 0.0883, 0.1844, 0.7956], ["O", 0.5311, 0.8499, 0.8534], ["Al", 0.9487, 0.1959, 0.7797], ["O", 0.6535, 0.4295, 0.9137], ["Al", 0.298, 0.6509, 0.7179], ["O", 0.8936, 0.8215, 0.8016], ["O", 0.3443, 0.97, 0.8606], ["Sc", 0.9601, 0.4682, 0.7275], ["Sc", 0.7422, 0.0289, 0.7239], ["O", 0.6926, 0.4491, 0.8018], ["Sc", 0.4727, 0.644, 0.7831], ["Sc", 0.0078, 0.529, 0.8842], ["Sc", 0.9854, 0.3043, 0.6719], ["Sc", 0.0099, 0.3338, 0.9338], ["Sc", 0.1749, 0.1607, 0.9334], ["O", 0.505, 0.3067, 0.8561], ["O", 0.827, 0.2032, 0.8037], ["O", 0.9931, 0.6755, 0.9094], ["Sc", 0.3557, 0.0025, 0.937], ["O", 0.5333, 0.1333, 0.9116], ["O", 0.4603, 0.468, 0.6418], ["O", 0.1683, 0.5097, 0.6934], ["O", 0.9603, 0.4628, 0.9616], ["Sc", 0.8195, 0.8291, 0.762], ["O", 0.995, 0.5154, 0.6447], ["Al", 0.6494, 0.4572, 0.7647], ["O", 0.5189, 0.0194, 0.9619], ["O", 0.3992, 0.3668, 0.6956], ["Sc", 0.3526, 0.4885, 0.9337], ["O", 0.8384, 0.3489, 0.6912], ["O", 0.9997, 0.8779, 0.7435], ["O", 0.3335, 0.8467, 0.911], ["O", 0.3951, 0.6284, 0.9026], ["O", 0.0292, 0.8291, 0.8482], ["O", 0.3618, 0.1807, 0.9588], ["O", 0.1519, 0.6353, 0.7411], ["O", 0.8787, 0.0451, 0.7562], ["Sc", 0.1501, 0.8409, 0.7299], ["O", 0.8302, 0.1923, 0.6435], ["Sc", 0.4671, 0.3075, 0.662], ["O", 0.6061, 0.0066, 0.6911], ["Sc", 0.1626, 0.8453, 0.8779], ["O", 0.3389, 0.651, 0.9577], ["O", 0.6634, 0.8218, 0.6451], ["O", 0.5668, 0.0317, 0.7431], ["O", 0.7009, 0.6586, 0.8394], ["O", 0.6582, 0.3444, 0.6444], ["Sc", 0.8437, 0.3894, 0.7901], ["Al", 0.291, 0.6806, 0.922], ["Al", 0.3875, 0.2275, 0.7211], ["O", 0.1819, 0.6657, 0.8653], ["O", 0.2458, 0.8565, 0.7717], ["O", 0.6574, 0.1408, 0.8615], ["O", 0.3759, 0.4765, 0.8524], ["O", 0.3712, 0.3242, 0.9155], ["O", 0.8008, 0.4535, 0.7512], ["Sc", 0.6647, 0.1787, 0.6656], ["O", 0.3272, 0.8203, 0.7005], ["O", 0.3166, 0.1235, 0.7955], ["Sc", 0.3237, 0.4857, 0.6683], ["O", 0.4952, 0.3118, 0.7514], ["Sc", 0.3619, 0.6556, 0.8539], ["Sc", 0.027, 0.8323, 0.9396], ["Sc", 0.6823, 0.1844, 0.9413], ["O", 0.1136, 0.253, 0.9048], ["O", 0.1679, 0.8435, 0.6437], ["O", 0.6501, 0.8211, 0.7941], ["O", 0.6554, 0.3341, 0.9618]]}, "definitions": "The barrier for holes is the channel's valence edge less the insulator's, and that for electrons is the insulator's conduction edge less the channel's. By our own rule, the glass's valence edge passes over one filled level for every 20 anions, which in oxides usually puts it 0.2 to 0.7 eV under the highest, and with nitrogen can put it further. Its conduction edge passes over up to as many empty levels that are spread over fewer than ten atoms.", "notes_on_the_results": {"known_limit": "Against 12 measured cases on GaN and SiC, ten of this method's conduction edges were within about 0.8 eV, as often high as low. MgO's was about 3 eV too low, and that of an oxide of Al and Ti 1.5 eV too high. So a change in the barrier for electrons between insulators was no better than predicting none. "}, "run_times": ["r²SCAN and HSE06 on the channel's crystal (4 atoms): 11 s on 16 vCPUs (Intel Xeon).", "melt, quench and vibrations of the glass with PET-MAD, 6 runs (110 atoms): 2,242 to 2,596 s each on 4 vCPUs (AMD EPYC).", "r²SCAN relaxation of the glass in the DFT code, 6 runs (110 atoms): 73 to 520 s each on 16 vCPUs (AMD EPYC, Intel Xeon).", "levels of the glass in the DFT code, once with HSE06 and twice with dielectric-dependent PBE0, 6 runs (110 atoms): 226 to 497 s each on 16 vCPUs (AMD EPYC, Intel Xeon).", "melt and quench of the insulator on the channel with PET-MAD, 10 runs (292 atoms): 612 to 1,667 s each on 16 vCPUs (AMD EPYC, Intel Xeon).", "r²SCAN relaxation of the stack in the DFT code, 10 runs (382 atoms): 312 to 623 s each on 16 vCPUs (AMD EPYC, Intel Xeon)."]}